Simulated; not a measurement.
{"formula": "SrAl2Se4", "space_group": "Cccm", "property": "point defect", "of": {"defect": "Si on Al's site"}, "method": {"name": "r²SCAN+rVV10 supercell at one k-point, searched from several starting structures in PBEsol, corrected for its size, and set against HSE06's band edges", "program": "VASP 6.6.1, with our DFT code for the band edges and the permittivity, and pydefect 0.10.1 for the correction"}, "notes": ["Charges from +1 to −3 were calculated, in a supercell of 56 atoms whose images lie 12.4 Å apart. There, at one mean-value k-point, away from Γ, VASP relaxed 19 defect structures with PBEsol, and then, with r²SCAN+rVV10, the best at each charge that the defect held. A relaxation stops, often at its first step in the second functional, once it is predicted to gain under 4 meV more in the first or 8 meV in the second, and that gain is counted. One that runs out of steps may have up to 50 meV left. The size correction (after Kumagai and Oba) uses a static permittivity of 7.9 to 9.6 by axis.", "The remaining notes are on the crystal's structure and ground state.", "The gap in r²SCAN+rVV10 is typically 20 to 30% too narrow, by our tests."], "caution": "Some of these results are doubtful; see the notes after them.", "values": {"host_band_gap_eV": 4.1, "stable_charges": [1, 0, -1, -3], "further_charges_may_be_stable": true, "transition_levels": [{"charges": "+1/0", "above_valence_band_eV": 2.83, "below_conduction_band_eV": 1.27}, {"charges": "0/-1", "above_valence_band_eV": 2.89, "below_conduction_band_eV": 1.21}, {"charges": "-1/-3", "above_valence_band_eV": 3.76, "below_conduction_band_eV": 0.34}], "formation_energy_with_fermi_level_at_valence_band_top_eV": {"+1": -1.42, "0": 1.41, "-1": 4.29, "-2": 8.14, "-3": 11.8}, "formation_energy_with_fermi_level_in_mid_gap_eV": 0.63, "growth_for_these_energies": {"favours_the_defect": "most", "chemical_potentials_from_elements_at_0_K_eV": {"Si": 0.0, "Al": -1.52}, "in_equilibrium_with": ["elemental Si", "solid SiSe₂ (structure by analogy)", "solid Sr₂Si₂Se₅ (structure by analogy)"]}, "unpaired_electrons": {"+1": 0, "0": 1, "-1": 0, "-3": 0}, "capture_of_a_carrier": {"charge_before": 0, "captures": "hole", "zero_phonon_line_eV": 2.83, "relaxation_energy_eV": 0.75, "mean_phonon_energy_meV": 22, "huang_rhys_factor": 33.6, "classical_barrier_to_nonradiative_capture_eV": 1.45, "emission_peak_if_radiative_eV": 2.08, "emission_width_at_300_K_eV": 0.48}}, "structure": {"cell": {"a": 6.204, "b": 10.927, "c": 10.959}, "sites": [["Sr", "4a", 0, 0, 0.25], ["Al", "8l", 0.001, 0.2591, 0], ["Se", "8k", 0.25, 0.25, 0.1672], ["Se", "8l", 0.2365, 0.9167, 0]], "relaxed_in": "r²SCAN+rVV10", "starting_structure": "a calculated one from the Materials Project"}, "ground_state": {"method": "r²SCAN+rVV10", "program": "our DFT code", "energy_above_hull_meV_per_atom": 0, "magnetic_order": "none"}, "notes_on_the_results": {"notes": ["Aligned by the mean electrostatic potential, HSE06's valence-band top lies 0.32 eV below r²SCAN+rVV10's, and its conduction-band bottom 0.16 eV above r²SCAN+rVV10's, whose gap is 3.62 eV with the supercell's settings. Unless it is said below, a deep level stays put while those edges move, so its depth changes by that edge's shift.", "The level (−1/−3) takes more than one electron at once, but there the charge −2 lies 0.09 eV higher, so near that a negative U isn't shown.", "At a charge of +1, it has 4 Se at 2.30 Å, where Al had 4 Se at 2.38 to 2.42 Å. At a charge of 0, with one unpaired electron and 83% of the atoms' spin on one Si and three Se, it has 4 Se at 2.40 to 2.47 Å, where Al had 4 Se at 2.38 to 2.42 Å. At a charge of −1, it has 3 Se at 2.43 Å, where Al had 4 Se at 2.38 to 2.42 Å (of which 1 Se is now 3.09 Å away), and lies 0.4 Å off the site, and one Se atom has moved 0.8 Å away from the defect's site. At a charge of −3, it has 2 Se at 2.37 to 2.50 Å and 1 Al at 2.46 Å, where Al had 4 Se at 2.38 to 2.42 Å (of which 2 Se are now 3.25 to 3.28 Å away), and lies 0.7 Å off the site, and 2 Se atoms have moved 0.8 to 1.0 Å off their sites.", "At a charge of 0 the defect can capture a hole from the valence-band top, which frees 2.83 eV. The atoms then move, by 4.2 amu^½ Å in mass-weighted distance, and give 0.75 eV to phonons, so the emission peaks at 2.08 eV. Of that relaxation, 0.16 eV is the correction for the cell's size, mostly for the ions' polarisation beyond it. The motion and its forces are only those within the cell. By the forces that set off that motion, the phonons' mean energy is 22 meV, and so the Huang–Rhys factor is 34. That makes the band 0.30 eV wide at half its height in the cold, and 0.48 eV at 300 K. The two states' parabolas cross 1.5 eV up, which is the classical barrier to capture without light. Any error in HSE06's gap passes into these energies. Stiff modes rule the phonons' mean energy, so the Huang–Rhys factor is a lower bound. In our tests in GaN, this method's emission peaks were 0.15 to 0.9 eV too low.", "With the Fermi level less than 1.42 eV above the valence-band top, or less than 0.16 eV below the conduction-band bottom, its energy is below zero, so it would form until it had pushed the Fermi level back.", "The charge 0 is stable by only 0.03 eV, which is within this method's error, so it may not be stable at all. Only the nearest neighbours are listed, so longer bonds may be left out. HSE06 often makes so wide a gap too narrow, by a few tenths of an eV or, in the widest, by over 2 eV, so levels may lie further from one edge or both than is given, and one just inside the true gap may be missed. The edges' error also passes into the formation energies of charged states, and of those with a shallow or localised carrier."], "on_the_method": {"known_error": "Twenty donors' levels were 0.15 eV from measured ones on average, but the seven deeper than 0.1 eV were 0.4 off and the worst 1.4; formation energies were 0.5 eV off for Schottky and Frenkel pairs, nearly all in halides, and a like calculation of neutral oxygen vacancies was 0.8 eV off."}}, "run_times": {"this_property": ["Our DFT code, r²SCAN single point, 2 runs (14 atoms): 10 s (32 k-points) and 17 s (108 k-points) on 4 vCPUs (AMD EPYC).", "Our DFT code, r²SCAN single point with band energies (14 atoms, 32 k-points, bands at 57 k-points): 11 s on 16 vCPUs (AMD EPYC).", "Our DFT code, r²SCAN single point with band energies (14 atoms, 32 k-points, bands at 26 k-points): 15 s on 4 vCPUs (AMD EPYC).", "Our DFT code, HSE06 single point with band energies (14 atoms, 18 k-points, bands at 5 k-points): 47 s on 16 vCPUs (AMD EPYC).", "Our DFT code, r²SCAN single point with band energies (14 atoms, 75 k-points, bands at 4 k-points): 9 s on 4 vCPUs (AMD EPYC).", "Our DFT code, r²SCAN DFPT Γ-point phonons, permittivity and Born charges with their ground state (14 atoms, 32 k-points, further k-points of its own for the field's response): 22 s on 16 vCPUs (AMD EPYC).", "pydefect, finite-size charge corrections, 22 runs: 2 to 3 s each on 4 vCPUs (AMD EPYC), summing to 52 s.", "Its runs, timed or not, include those on the perfect crystal, and any on an element, but not those behind its hull of competing phases."]}}